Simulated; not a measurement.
{"material": "amorphous Hf₀.₇Ca₀.₃O₁.₇ on GaN", "family": "amorphous insulators on GaN and silicon carbide", "design": {"channel": "GaN", "host": "Hf", "guest": "Ca", "share": 0.3, "nitrogen": 0}, "what": "band alignment of amorphous Hf₀.₇Ca₀.₃O₁.₇ on GaN(0001)", "method": "The line-up is the mean of 10 stacks in r²SCAN, and the insulator's edges are the median of 6 vibrating cells in dielectric-dependent PBE0. All were quenched with the learned potential PET-MAD. The channel's edges are HSE06's, with spin–orbit coupling. The code is our DFT code, but for the channel's lattice and spin–orbit shift and the permittivity, which are VASP's. The interfaces are abrupt, with no interlayer. A stack has a gap if r²SCAN gives it over 0.3 eV at its one k-point. The others are averaged in, and the barriers are unsound if they are the majority. The optical permittivity is from r²SCAN in VASP.", "check_against_measurements": {"summary": "Barriers for holes were compared with 18 photoemission values from three groups, mostly of simple oxides on GaN. A change of insulator within one group's values was 0.63 eV off, against 1.03 eV for predicting no change, but among the metal oxides alone it was hardly better than predicting no change. Barriers for electrons failed the same check (1.6 eV off, no better than no change), and oxynitrides, the interface's own dipole and the other properties are unchecked.", "properties": {"barrier for holes": {"bar": "missed, with an error in a change of 0.63 eV, where 0.5 was allowed and predicting no change gives 1.03", "least_change_taken_as_resolved": "0.65 eV"}}, "failed": {"barrier for electrons": "an error in a change of 1.63 eV, against a bar of 0.50 and 1.60 for predicting no change"}}, "known_limit": "Against 12 measured cases on GaN and SiC, ten of this method's conduction edges were within about 0.8 eV, as often high as low. MgO's was about 3 eV too low, and that of an oxide of Al and Ti 1.5 eV too high. So a change in the barrier for electrons between insulators was no better than predicting none.", "caveats": ["By our own rule, a cell is partly crystallised if its cations' strongest Bragg peak is over half a perfect crystal's. Glassy ones have 0.15 to 0.4 of it, and some lie between.", "The hybrid's gaps of these glasses can miss those of real films by about 2 eV either way. Silica's is 9.9 eV against a measured 8.9 (Afanas'ev and Stesmans, 2000), and MgO's barriers on GaN are 2.3 eV for holes and 0.1 for electrons, against a measured 1.2 and 2.8 (Supardan and colleagues, 2019)."], "against_photoemission": "This very pair wasn't compared. In the check's HfO₂ on GaN, the barrier for holes is 0.31 eV above the median of 2 series of measurements (whose values span 1.3 eV). This design may miss by another amount.", "percent_of_stacks_with_a_gap": 100.0, "channel_gap_ev": 3.154, "values": {"electron_barrier_ev": 2.074, "hole_barrier_ev": 1.087, "insulator_gap_ev": 6.315, "density_g_cm3": 7.228, "optical_permittivity": 3.72}, "standard_errors_of_sampling": {"electron_barrier_ev": 0.172, "hole_barrier_ev": 0.07, "insulator_gap_ev": 0.163, "density_g_cm3": 0.1, "optical_permittivity": 0.042}, "partly_crystallised_but_counted_with_the_rest": {"stacks": "0 of 10", "cells_of_the_glass": "0 of 6"}, "definitions": "The barrier for holes is the channel's valence edge less the insulator's, and that for electrons is the insulator's conduction edge less the channel's. By our own rule, the glass's valence edge passes over one filled level for every 20 anions, which in oxides usually puts it 0.2 to 0.7 eV under the highest, and with nitrogen can put it further. Its conduction edge passes over up to as many empty levels that are spread over fewer than ten atoms.", "run_times": ["r²SCAN and HSE06 on the channel's crystal in our DFT code (4 atoms): 11 s on 16 vCPUs (Intel Xeon).", "melt, quench and vibrations of the glass with PET-MAD, 6 runs (100 atoms): 1,491 to 6,026 s each on 4 vCPUs (AMD EPYC).", "r²SCAN relaxation of the glass in our DFT code, 6 runs (100 atoms): 121 to 696 s each on 16 vCPUs (AMD EPYC).", "levels of the glass in our DFT code, once with HSE06 and twice with dielectric-dependent PBE0, 6 runs (100 atoms): 595 to 1,280 s each on 16 vCPUs (AMD EPYC, Intel Xeon).", "melt and quench of the insulator on the channel with PET-MAD, 10 runs (285 atoms): 694 to 2,800 s each on 16 vCPUs (AMD EPYC, Intel Xeon).", "r²SCAN relaxation of the stack in our DFT code, 10 runs (375 atoms): 449 to 1,456 s each on 16 vCPUs (AMD EPYC, Intel Xeon)."]}